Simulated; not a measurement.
{"formula": "ZrNi2Si2", "space_group": "I4/mmm", "property": "surface energy and work function", "of": {"face": "(1 0 1)", "terminations": ["Zr, with Ni at 0.87 Å beneath it as cut", "Ni, with Si at 0.45 Å beneath it as cut"]}, "method": {"name": "r²SCAN on a slab", "program": "dft", "known_error": "In our r²SCAN tests, work functions were 0.2 eV too low on average and up to 0.7 (37 faces of 16 crystals), and five elements' mean surface energies within 21% of measurement; compounds' are untested."}, "notes": ["The slab has no spin, so any moment that Ni would take up at the face is left out.", "The surface stress is rough: in our test on one face of a metal, it went from 0.8 to 1.9 N/m with the mesh and the thickness.", "The slab's two sides differ, so its energy and stress are their means, and any pair of numbers is in the order of the terminations.", "The slab is bare and stoichiometric. A learned potential (PET-OMat) chose its cut and starting positions, from which r²SCAN relaxed it, with its middle held. A reconstruction may have been missed, and no other thickness was tried."], "structure": {"cell": {"a": 3.752, "c": 9.636}, "sites": [["Zr", "2a", 0, 0, 0], ["Ni", "4d", 0, 0.5, 0.25], ["Si", "4e", 0, 0, 0.3792]], "relaxed_in": "r²SCAN", "starting_structure": "a measured one from the Crystallography Open Database", "slab": {"atoms": 20, "thickness_A": 14.0, "surface_cell": {"a": 3.75, "b": 5.5, "gamma": 109.9}}}, "values": {"mean_surface_energy_J_per_m2": 2.37, "work_function_eV": [3.23, 4.95], "mean_tensile_surface_stress_averaged_over_directions_N_per_m": 0.7, "outer_atoms_move_out_from_slab_middle_A": [{"Zr": -0.33}, {"Ni": -0.28}]}, "ground_state": {"method": "r²SCAN", "program": "dft", "energy_above_hull_meV_per_atom": 0, "magnetic_order": "none"}, "notes_on_the_results": {"notes": ["The cut breaks 20.6 Zr–Ni (3.05 Å), 20.6 Zr–Si (2.90 Å), 10.3 Ni–Ni (2.65 Å), 10.3 Ni–Si (2.25 Å) and 5.2 Zr–Zr (3.75 Å) bonds per nm², for the two new faces together.", "Another cut of this face gives 2.35 J/m²."]}, "run_times": {"this_property": ["The learned potential PET-OMat, first guess at the structure, which DFT may not use (5 atoms): 8 s on 4 vCPUs (AMD EPYC).", "The learned potential PET-OMat, screening and relaxations of candidate slabs, 3 runs (at most 112 atoms): from 23 s (1 face) to 2.1 min (13 faces) on 16 vCPUs (Intel Xeon), summing to 2.9 min.", "r²SCAN relaxation in a fixed cell (30 atoms, 50 k-points, cell with vacuum, 5 steps): 4 s on one H100 GPU.", "r²SCAN relaxation in a fixed cell, 4 runs (cell with vacuum, 5 steps): from 16 s (15 atoms, 100 k-points) to 58 s (40 atoms, 40 k-points) on 16 vCPUs (AMD EPYC), summing to 2.4 min.", "r²SCAN single point (30 atoms, 120 k-points, cell with vacuum): 4 s on one H100 GPU.", "r²SCAN single point, 4 runs: from 29 s (15 atoms, 225 k-points, cell with vacuum) to 47 s (5 atoms, 4,275 k-points) on 4 vCPUs (AMD EPYC), summing to 2.7 min.", "r²SCAN single point, 5 runs: from 26 s (10 atoms, 1,710 k-points) to 59 s (30 atoms, 120 k-points, cell with vacuum) on 16 vCPUs (AMD EPYC), summing to 3.5 min.", "Together these used 2.5 vCPU-hours and 9 s of an H100.", "These runs were for 5 cuts of its faces together."]}}